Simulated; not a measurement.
{"material": "amorphous Si₇₀Al₁₃Zr₉Y₈ oxynitride with 38% N", "family": "silicate glasses and oxynitrides", "design": {"base": "Si", "second": "Y", "second_percent": 8, "third": "Al", "third_percent": 13, "fourth": "Zr", "fourth_percent": 9, "nitrogen": 38}, "nominal_atomic_percent": {"Al": 5.01, "N": 23.34, "O": 38.08, "Si": 27.0, "Y": 3.09, "Zr": 3.47}, "method": "One cell of this glass, which learned potentials quenched from the melt and DFT then relaxed. One cell's values scatter about the glass's. Springs kept the hot anions from pairing. So fast a quench leaves more disorder than a real glass has, and the composition may really crystallise or unmix. VASP then calculated the cells in r²SCAN+rVV10 at one k-point, without spin. A learned potential proposes how the ions follow a strain or a field, and directions in which it slides are pinned. That can leave one cell's modulus a fifth too high. The moduli are Voigt's averages, an upper bound. Neighbours are counted within 1.32 times the cation's usual distance to its three nearest anions, and their means are over the cations. The mean bond length averages each kind of bond's median. The formation energy is from the elements' crystals and molecules, with no correction. The electrons' responses are plain r²SCAN's. The spectrum is of independent electrons on a finer mesh, with the empty bands raised by HSE06's shift. Tauc's line is fitted where α is 30,000 to 200,000 per cm, and no gap is given where it ends well below the cells' lowest transitions. The index is at 633 nm, from ε∞ in a finite field, with that spectrum's dispersion.", "check_against_measurements": {"summary": "Against measurements on dense films and bulk glasses of oxides and oxynitrides, this method's mean error, and its root-mean-square error in a change, were: density 1% low and 5% (45 cases); Young's modulus 18% low and 21% (29 cases); index 1% high and 3% (34 cases); dielectric constant κ 3% low and 37% (76 cases); Tauc gap 13% low and 23% (31 cases, and 1 with no value). Over amorphous materials of all sorts, they were 1% high and 2% for 50 bond lengths, and 1% high and 13% for 53 coordination numbers. No formation energy or thermal conductivity was compared.", "properties": {"density": {"bar": "met", "least_change_taken_as_resolved": "12%"}, "Young's modulus": {"bar": "missed, with an error in a change of 21% (23% among films), against a bar of 11% and 64% for predicting no change", "least_change_taken_as_resolved": "26%"}, "refractive index": {"bar": "missed, with an error in a change of 4.1% among films, against a bar of 3.5% and 19% for predicting no change", "least_change_taken_as_resolved": "7%"}, "dielectric constant κ": {"bar": "missed, with an error in a change of 37% (45% among films), against a bar of 15% and 90% for predicting no change", "least_change_taken_as_resolved": "45%"}, "Tauc gap": {"bar": "missed, with an error in a change of 23%, against a bar of 9% and 39% for predicting no change", "least_change_taken_as_resolved": "26%"}, "mean bond length": {"bar": "missed, with an error in a change of 2.7% among films, against a bar of 2% and 22% for predicting no change", "least_change_taken_as_resolved": "4%"}, "mean coordination number": {"bar": "missed, with an error in a change of 13% (15% among films), against a bar of 10% and 69% for predicting no change", "least_change_taken_as_resolved": "17%"}}}, "atoms_in_the_cell": {"Al": 5, "N": 24, "O": 38, "Si": 27, "Y": 3, "Zr": 4}, "density_g_per_cm3": 3.346, "youngs_modulus_gpa": 141.054, "mean_coordination": 4.487, "mean_bond_length_angstrom": 1.858, "formation_energy_ev_per_atom": -2.318, "static_dielectric_constant": 9.157, "refractive_index": 1.863, "tauc_gap_ev": 4.085, "bulk_modulus_gpa": 111.292, "shear_modulus_gpa": 54.724, "electronic_dielectric_constant": 3.38, "hse06_gap_between_levels_at_gamma_ev": 4.09, "failures": [], "structure_from_the_learned_potential": {"cubic_cell_side_angstrom": 10.732, "positions_angstrom": {"Al": [[6.272, 0.354, 9.835], [7.331, 7.2, 2.25], [5.218, 9.686, 1.328], [1.942, 1.758, 2.049], [4.149, 7.626, 2.675]], "N": [[10.292, 4.555, 2.37], [8.335, 6.312, 3.444], [9.023, 8.949, 9.585], [8.461, 3.978, 7.491], [0.5, 2.066, 3.128], [0.337, 4.425, 7.046], [5.368, 3.677, 0.638], [4.835, 0.592, 0.325], [5.874, 8.167, 2.947], [6.886, 9.525, 0.121], [7.392, 1.918, 2.285], [4.128, 4.465, 5.432], [3.552, 9.068, 7.466], [9.427, 3.76, 4.763], [1.501, 8.514, 9.519], [5.479, 9.832, 5.37], [6.242, 9.876, 8.331], [6.94, 2.049, 9.549], [2.789, 0.472, 8.886], [0.488, 9.95, 7.774], [4.072, 2.565, 9.236], [3.701, 8.541, 1.078], [6.071, 4.526, 8.729], [0.399, 1.577, 5.991]], "O": [[9.105, 6.136, 6.098], [9.004, 0.94, 7.728], [1.749, 6.3, 2.727], [4.318, 5.905, 2.117], [2.19, 1.926, 0.249], [4.471, 6.354, 7.724], [0.616, 10.261, 4.131], [4.664, 6.126, 10.347], [2.107, 6.512, 6.858], [7.649, 8.221, 5.241], [10.54, 7.06, 8.118], [6.31, 3.072, 6.261], [9.153, 0.835, 4.113], [4.142, 7.156, 5.406], [5.839, 3.857, 3.542], [3.02, 0.17, 4.843], [4.87, 0.037, 2.837], [6.71, 7.235, 9.024], [1.702, 4.335, 0.641], [4.99, 1.808, 4.508], [10.238, 7.744, 4.36], [0.282, 1.922, 8.659], [7.392, 10.092, 3.347], [2.166, 0.068, 1.866], [1.723, 5.34, 9.075], [1.829, 8.568, 5.639], [2.489, 2.752, 7.179], [8.728, 8.059, 1.514], [6.822, 5.844, 1.239], [3.318, 2.683, 2.592], [2.803, 8.786, 3.364], [6.411, 5.616, 6.311], [4.613, 0.865, 7.002], [1.373, 3.842, 4.733], [9.071, 10.67, 1.405], [10.675, 6.231, 0.441], [10.235, 3.645, 10.338], [0.938, 8.444, 1.508]], "Si": [[7.214, 8.776, 9.237], [0.092, 4.661, 0.785], [0.925, 5.916, 7.759], [5.311, 3.335, 5.011], [8.811, 7.119, 4.836], [5.661, 3.193, 9.752], [5.061, 9.971, 7.093], [4.593, 0.241, 4.442], [2.153, 9.666, 8.444], [4.777, 5.82, 6.167], [9.488, 4.563, 6.25], [6.603, 9.04, 4.293], [2.022, 9.662, 4.531], [1.168, 3.128, 6.226], [10.602, 0.777, 7.479], [5.518, 6.127, 8.943], [10.721, 3.589, 3.698], [5.323, 5.328, 0.94], [6.843, 4.287, 7.21], [2.302, 9.247, 1.766], [10.627, 8.588, 8.809], [10.723, 1.005, 4.362], [8.593, 9.36, 0.544], [8.277, 0.583, 2.757], [3.532, 1.66, 7.869], [2.988, 7.799, 6.441], [3.493, 1.212, 10.271]], "Y": [[2.156, 6.811, 0.155], [7.978, 4.161, 2.973], [2.996, 4.654, 3.414]], "Zr": [[8.854, 2.551, 8.911], [5.399, 2.117, 2.163], [10.532, 6.948, 2.545], [1.53, 3.332, 9.533]]}}, "structure_relaxed_by_dft": {"cubic_cell_side_angstrom": 10.701, "positions_angstrom": {"Al": [[6.242, 0.323, 9.838], [7.257, 7.159, 2.232], [5.173, 9.567, 1.403], [1.907, 1.776, 2.041], [3.897, 7.478, 2.694]], "N": [[10.468, 4.681, 2.436], [8.276, 6.271, 3.418], [9.0, 8.901, 9.568], [8.453, 3.96, 7.499], [0.446, 2.089, 3.108], [0.332, 4.417, 7.023], [5.364, 3.627, 0.638], [4.814, 0.557, 0.36], [5.737, 8.114, 2.899], [6.86, 9.452, 0.144], [7.376, 1.876, 2.238], [4.135, 4.432, 5.399], [3.536, 9.031, 7.441], [9.39, 3.763, 4.741], [1.495, 8.473, 9.482], [5.435, 9.791, 5.348], [6.225, 9.832, 8.32], [6.918, 2.014, 9.53], [2.774, 0.455, 8.882], [0.475, 9.926, 7.763], [4.054, 2.54, 9.223], [3.629, 8.493, 1.074], [6.047, 4.495, 8.702], [0.366, 1.584, 5.979]], "O": [[9.059, 6.12, 6.078], [8.961, 0.935, 7.75], [2.086, 6.524, 2.718], [4.395, 5.806, 2.128], [2.177, 1.985, 0.252], [4.453, 6.335, 7.686], [0.575, 10.267, 4.109], [4.656, 6.09, 10.316], [2.092, 6.485, 6.781], [7.566, 8.171, 5.195], [10.506, 7.033, 8.084], [6.324, 3.042, 6.24], [9.067, 0.811, 4.122], [4.127, 7.132, 5.359], [5.891, 3.83, 3.525], [2.972, 0.243, 4.874], [4.826, 0.029, 2.85], [6.699, 7.194, 8.981], [1.8, 4.405, 0.628], [4.998, 1.804, 4.483], [10.18, 7.731, 4.348], [0.287, 1.938, 8.637], [7.344, 9.99, 3.276], [2.135, 0.112, 1.75], [1.758, 5.336, 9.012], [1.812, 8.567, 5.612], [2.478, 2.737, 7.173], [8.705, 8.007, 1.53], [6.852, 5.802, 1.174], [3.302, 2.654, 2.606], [2.774, 8.906, 3.347], [6.4, 5.595, 6.296], [4.598, 0.852, 6.98], [1.391, 3.833, 4.743], [9.073, 10.605, 1.411], [0.009, 6.262, 0.447], [10.266, 3.656, 10.376], [0.857, 8.502, 1.526]], "Si": [[7.198, 8.732, 9.219], [0.187, 4.699, 0.807], [0.924, 5.903, 7.712], [5.336, 3.323, 4.987], [8.743, 7.08, 4.807], [5.646, 3.158, 9.724], [5.049, 9.926, 7.079], [4.549, 0.249, 4.454], [2.14, 9.629, 8.419], [4.763, 5.795, 6.132], [9.447, 4.549, 6.238], [6.506, 8.974, 4.237], [1.984, 9.697, 4.535], [1.159, 3.111, 6.226], [10.557, 0.779, 7.471], [5.502, 6.095, 8.906], [0.013, 3.617, 3.724], [5.342, 5.271, 0.928], [6.837, 4.26, 7.198], [2.261, 9.257, 1.744], [10.597, 8.555, 8.785], [10.635, 1.032, 4.35], [8.573, 9.305, 0.549], [8.236, 0.538, 2.74], [3.522, 1.636, 7.863], [2.974, 7.783, 6.397], [3.469, 1.189, 10.28]], "Y": [[2.245, 6.805, 0.112], [7.98, 4.135, 2.894], [2.991, 4.633, 3.382]], "Zr": [[8.83, 2.542, 8.932], [5.382, 2.063, 2.16], [10.512, 7.02, 2.521], [1.58, 3.344, 9.481]]}}, "run_times": ["melt and quench on the learned potential PET-MAD-S 1.6, 6 runs (96 to 104 atoms): 4,380 to 7,836 s each on 4 vCPUs (AMD EPYC).", "r²SCAN+rVV10 relaxation in VASP, 6 runs (96 to 104 atoms): 225 to 568 s each on 16 vCPUs (AMD EPYC, Intel Xeon).", "r²SCAN response to a field in VASP, 4 runs (96 to 101 atoms): 762 to 1,290 s each on 16 vCPUs (AMD EPYC, Intel Xeon).", "r²SCAN+rVV10 force constants in VASP, 4 runs (96 to 101 atoms): 482 to 624 s each on 16 vCPUs (AMD EPYC, Intel Xeon).", "r²SCAN+rVV10 elastic constants in VASP, 6 runs (96 to 104 atoms): 683 to 1,411 s each on 16 vCPUs (AMD EPYC, Intel Xeon).", "HSE06 levels in VASP, 4 runs (96 to 101 atoms): 118 to 177 s each on 16 vCPUs (AMD EPYC).", "r²SCAN optical spectrum in VASP, 4 runs (96 to 101 atoms): 327 to 617 s each on 16 vCPUs (AMD EPYC, Intel Xeon)."]}